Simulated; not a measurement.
{"formula": "B2O3", "space_group": "Cmc2_1", "property": "point defect", "of": {"defect": "interstitial Li"}, "method": {"name": "r²SCAN supercell at one k-point, searched from several starting structures in PBEsol, corrected for its size, and set against HSE06's band edges", "program": "VASP 6.6.1, with our DFT code for the band edges and the permittivity, and pydefect 0.10.1 for the correction"}, "notes": ["Charges from +1 to −3 were calculated, in a supercell of 120 atoms whose images lie 10.0 Å apart. There, at one mean-value k-point, away from Γ, VASP relaxed 14 defect structures with PBEsol, and then, with r²SCAN, the best at each charge that the defect held. A relaxation stops, often at its first step in the second functional, once it is predicted to gain under 4 meV more in the first or 8 meV in the second, and that gain is counted. One that runs out of steps may have up to 50 meV left. The size correction (after Kumagai and Oba) uses a static permittivity of 6.1 to 6.3 by axis.", "Only its likeliest places were calculated, so a lower one may have been missed. Only the nearest neighbours are listed, so longer bonds may be left out. HSE06 often makes so wide a gap too narrow, by a few tenths of an eV or, in the widest, by over 2 eV, so levels may lie further from one edge or both than is given, and one just inside the true gap may be missed. The edges' error also passes into the formation energies of charged states, and of those with a shallow or localised carrier.", "The remaining notes are on the crystal's structure and ground state.", "The measured crystal that matches it was made under high pressure, and may be only metastable at normal pressure.", "A real form can lie above another if it is made at high pressure or temperature. DFT can also misrank two forms, as r²SCAN puts rutile above anatase, and hcp Co above bcc.", "The gap in r²SCAN is typically 20 to 30% too narrow, by our tests."], "caution": "Some of these results are doubtful; see the notes after them.", "values": {"host_band_gap_eV": 10.64, "stable_charges": [1], "further_charges_may_be_stable": true, "transition_levels": [], "formation_energy_with_fermi_level_at_valence_band_top_eV": {"+1": -3.26}, "formation_energy_with_fermi_level_in_mid_gap_eV": 2.06, "growth_for_these_energies": {"favours_the_defect": "most", "chemical_potentials_from_elements_at_0_K_eV": {"Li": -2.24}, "in_equilibrium_with": ["solid B₆O from the Materials Project", "solid LiB₃O₅ from the Materials Project"]}}, "structure": {"cell": {"a": 7.809, "b": 4.617, "c": 4.132}, "sites": [["B", "8b", 0.1651, 0.1591, 0], ["O", "4a", 0, 0.2453, 0.9325], ["O", "8b", 0.2091, 0.1304, 0.3505]], "relaxed_in": "r²SCAN", "starting_structure": "a measured one from the Crystallography Open Database"}, "ground_state": {"method": "r²SCAN", "program": "our DFT code", "energy_above_hull_meV_per_atom": 11, "magnetic_order": "none"}, "notes_on_the_results": {"notes": ["Aligned by the mean electrostatic potential, HSE06's valence-band top lies 0.94 eV below r²SCAN's, and its conduction-band bottom 0.34 eV above r²SCAN's, whose gap is 9.35 eV with the supercell's settings. Unless it is said below, a deep level stays put while those edges move, so its depth changes by that edge's shift.", "At a charge of +1, it has 5 O at 1.85 to 2.15 Å. At a charge of −1, it has 4 O at 1.77 to 1.96 Å, and one O atom has moved 0.8 Å off its site. At a charge of −2, with one unpaired electron and 75% of the atoms' spin on two B and one O, it has 4 O at 1.79 to 2.00 Å, and one B atom has moved 1.2 Å away from it. At a charge of −3, it has 4 O at 1.76 to 1.94 Å, and one O atom has moved 0.8 Å off its site.", "From its element at 0 K, whatever else that would form, it costs 2.24 eV less.", "The following capture's numbers are only for information, and aren't settled, since the energy of one of its two charges isn't. At a charge of −2 the defect can capture a hole from the valence-band top, which frees 7.57 eV. The atoms then move, by 4.5 amu^½ Å in mass-weighted distance, and give 2.23 eV to phonons, so the emission peaks at 5.34 eV. Of that relaxation, 0.31 eV is the correction for the cell's size, mostly for the ions' polarisation beyond it. The motion and its forces are only those within the cell. By the forces that set off that motion, the phonons' mean energy is 110 meV, and so the Huang–Rhys factor is 20. That makes the band 1.17 eV wide at half its height in the cold, and 1.18 eV at 300 K. The two states' parabolas cross 3.2 eV up, which is the classical barrier to capture without light. Any error in HSE06's gap passes into these energies.", "At a charge of −1 or −2 or −3 the defect has more electrons than its kind usually holds. The extra electrons may be trapped on the host's atoms beside it, and no run shows whether they would be lower if trapped far away.", "A charge more negative than 0 would be unusual for this defect, and isn't counted. Whether a charge more negative than +1 is stable isn't known, since that turns on an energy that this method can't give.", "These numbers aren't settled, and are only for information. With the Fermi level at the valence-band top, the formation energy came out at 4.49 eV at a charge of 0, 10.94 eV at −1, 18.51 eV at −2 and 26.33 eV at −3. Counted from the valence-band top, the runs put the level (+1/−1) at 7.10 eV, the level (−1/−2) at 7.57 eV and the level (−2/−3) at 7.82 eV.", "O₂ is taken as no richer than at 1000 K and 1 bar, and all else is at 0 K. With the Fermi level less than 3.26 eV above the valence-band top its energy is below zero, so it would form until it had pushed the Fermi level back.", "The remaining notes are on the crystal's structure and ground state.", "The crystal lies 11 meV per atom above another structure of this formula, a measured one (COD 1510796) in space group P3_121."], "on_the_method": {"known_error": "This sort of defect wasn't checked systematically, but donors' levels deeper than 0.1 eV were 0.4 eV from measured ones on average, and anion vacancies' 0.6 eV; formation energies were 0.5 eV off for Schottky and Frenkel pairs, nearly all in halides, and a like calculation of neutral oxygen vacancies was 0.8 eV off."}}, "run_times": {"this_property": ["Our DFT code, r²SCAN single point (10 atoms, 120 k-points): 6 s on 4 vCPUs (AMD EPYC).", "Our DFT code, HSE06 single point with band energies (10 atoms, 64 k-points, bands at 4 k-points): 16 s on 16 vCPUs (AMD EPYC).", "Our DFT code, r²SCAN single point with band energies (10 atoms, 7×7×7 k-mesh, bands at 4 k-points): 8 s on 4 vCPUs (AMD EPYC).", "Our DFT code, r²SCAN DFPT Γ-point phonons, permittivity and Born charges with their ground state (10 atoms, 120 k-points, further k-points of its own for the field's response): 11 s on 16 vCPUs (AMD EPYC).", "pydefect, finite-size charge corrections, 19 runs: 2 to 4 s each on 4 vCPUs, summing to 52 s.", "Its runs, timed or not, include those on the perfect crystal, and any on an element, but not those behind its hull of competing phases."]}}